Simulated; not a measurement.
{"formula": "FeCl3", "space_group": "R-3", "property": "refractive index and optical absorption", "method": {"name": "r²SCAN+U+rVV10 by independent particles, moved to HSE06's gap, without excitons, local fields, phonons or spin–orbit coupling", "program": "dft", "known_error": "We have no test on magnets, and in our tests on 54 other crystals with direct gaps over 1.2 eV, it missed the refractive index measured below the gap by 3% on average."}, "notes": ["In a magnet one shift for all transitions is crude, and those within an ion's own shell, which colour many such crystals, are missing. Local fields would lower the index and the absorption most for light polarised perpendicular to its layers. In our tests on four layered semiconductors, that index less the one within the layers was 0.2 to 0.6 too high, so a large birefringence may be half the real one, and a small one many times too small or of the wrong sign.", "The onsets share the error of HSE06's gap. In our tests on 44 magnetic insulators of 3d metals, HSE06 missed the measured gap, mostly an edge of absorption, by 0.7 eV on average, and was usually too wide.", "The remaining notes are on the crystal's structure and ground state.", "In our tests on five chlorides and bromides, the gap in r²SCAN with a U was up to 1.5 eV too narrow.", "r²SCAN+U+rVV10 can choose the wrong magnetic order, or give one to a crystal that really has none."], "values": {"refractive_index_at_long_wavelengths": 2.08, "electronic_permittivity": 4.32, "refractive_index_at_589_nm": 2.24, "refractive_index_at_589_nm_by_polarisation": {"across c": 2.28, "along c": 2.14}, "birefringence_at_long_wavelengths": 0.093, "birefringence_at_589_nm": 0.145, "abbe_number": 7.1, "onset_of_direct_absorption_at_1_per_μm_eV": 2.97, "onset_above_band_gap_eV": 0.12, "onset_of_direct_absorption_at_10_per_μm_eV": 3.11, "direct_absorption_at_589_nm_per_μm": 0, "efficiency_of_an_ideal_solar_cell_0.5_μm_thick_by_direct_absorption_percent": 4.8}, "structure": {"cell": {"a": 6.071, "c": 17.353}, "sites": [["Fe", "6c", 0, 0, 0.1665], ["Cl", "18f", 0.0006, 0.3556, 0.4212]], "relaxed_in": "r²SCAN+U+rVV10 (U = 2.5 eV on Fe)", "starting_structure": "a measured one from the Crystallography Open Database"}, "ground_state": {"method": "r²SCAN+U+rVV10", "program": "dft", "energy_above_hull_meV_per_atom": 0, "magnetic_order": "antiferromagnetic"}, "notes_on_the_results": {"notes": ["Every transition is moved up by 0.73 eV, which makes the least direct gap 2.95 eV, as in HSE06. The band gap in HSE06 is 2.86 eV, and without phonons nothing is absorbed between the two.", "The transition across r²SCAN+U+rVV10's least direct gap is weak: its Kane energy 2|p|²/m is 0.01 eV, as a mean over polarisations (0.02 across c and 0.00 along c). No transition at that point up to 3.0 eV higher has a mean Kane energy of 1 eV.", "The polarisations' onsets lie close together: their spread, from where one reaches 1 per μm to where all do, is 0.06 eV.", "Up to 10 eV, the mean ε₂, smoothed, has peaks of 6.1 at 3.9 eV and 2.3 at 6.2 eV.", "Sunlight (AM1.5G) offers 2.7 mA/cm² above the band gap of 2.86 eV, of which a film 500 nm thick on a mirror, with no reflection at its front, absorbs 2.0 by direct transitions. With only the radiative loss of a perfect absorber with that gap, a film's efficiency would be 4.8%."]}, "run_times": {"this_property": ["HSE06 single point with band energies (16 atoms, 25 k-points, bands at 5 k-points, spin-polarised): 43 s on 16 vCPUs (AMD EPYC).", "r²SCAN+U+rVV10 single point with independent-particle optics, 2 runs (16 atoms, 108 k-points, spin-polarised): 26 s (1 k-point for the optics, 48 empty bands) and 9.6 min (89 empty bands) on 16 vCPUs (AMD EPYC).", "Together these used 2.9 vCPU-hours."]}}